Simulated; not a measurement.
{"formula": "SrZn2Al", "space_group": "Cmcm", "property": "relaxed structure and formation energy", "method": {"name": "r²SCAN", "program": "dft", "known_error": "On alloys and other crystals with few anions or none in our tests, it missed measured formation enthalpies by 0.05 eV per atom and volumes by 1.5% on average. Its competing phases and elements may have used any of our builds. Put on one zero, their energies agreed within 0.13 meV per atom in nine of ten, but about one magnetic run in fifty ended in another state."}, "notes": ["A learned potential took the relaxation's first steps, and DFT finished it. No distortion of lower symmetry was looked for, except any that an order of spins or orbitals brings, so the crystal may be unstable against one.", "The hull is built from a list of measured and predicted phases of these elements, in the same method. Most of those were relaxed by a learned potential and then loosely by DFT, which in a few left the potential's cell as it was.", "The states at the Fermi level are averaged over about 0.1 eV.", "The formation energy is relative to fcc Sr (ferromagnetic in r²SCAN, unlike the real metal; the moments lower that metal by about 8 meV per Sr atom), hcp Zn and fcc Al.", "Our list of phases has no other structure of this formula, so none was compared."], "values": {"formation_energy_eV_per_atom": -0.233, "energy_above_hull_meV_per_atom": 65, "cohesive_energy_eV_per_atom": 2.32, "band_gap_eV": 0.0, "states_at_fermi_level_per_eV_per_atom": 0.35, "unenhanced_sommerfeld_coefficient_mJ_per_K2_per_mol_of_atoms": 0.83, "density_g_per_cm3": 4.57, "volume_Å3_per_atom": 22.3, "magnetic_order": "none", "dimensions_of_bonding": 3, "is_polar": false, "nearest_neighbours_Å": {"Zn–Zn": 2.59, "Zn–Al": 2.61, "Sr–Al": 3.33}, "neighbours": {"Sr": "3 Al at 3.33 Å, 10 Zn (4 at 3.33, 2 at 3.55 and 4 at 3.59 Å) and 2 Sr at 3.78 Å", "Zn": "3 Zn (1 at 2.59 and 2 at 3.15 Å), 3 Al (1 at 2.61 and 2 at 2.62 Å) and 5 Sr (2 at 3.33, 1 at 3.55 and 2 at 3.59 Å)", "Al": "6 Zn (2 at 2.61 and 4 at 2.62 Å) and 3 Sr at 3.33 Å"}, "lowest_mixture_of_other_formulas": [{"formula": "SrZn2Al2", "space_group": "I4/mmm", "share_of_atoms": 0.625, "formation_energy_eV_per_atom": -0.329, "structure_is_by_analogy": true}, {"formula": "SrZn2", "space_group": "Imma", "share_of_atoms": 0.375, "formation_energy_eV_per_atom": -0.246, "structure_is_from": "the Materials Project"}], "energy_above_that_mixture_meV_per_atom": 65}, "structure": {"cell": {"a": 4.301, "b": 11.744, "c": 7.065}, "sites": [["Sr", "4c", 0, 0.0578, 0.25], ["Zn", "8f", 0, 0.3391, 0.067], ["Al", "4c", 0, 0.7744, 0.25]], "relaxed_in": "r²SCAN", "before_relaxation": {"source": "a calculated one from the Alexandria database", "space_group": "Cmcm", "cell": {"a": 4.399, "b": 11.589, "c": 7.08}, "sites": [["Sr", "4c", 0, 0.0642, 0.25], ["Zn", "8f", 0, 0.3499, 0.0648], ["Al", "4c", 0, 0.7793, 0.25]]}}, "notes_on_the_results": {"notes": ["No lower state came from starting with parallel spins."]}, "run_times": {"relaxation_and_ground_state": ["The learned potential PET-MAD, first guess at the structure, which DFT may not use (8 atoms): 13 s on 4 vCPUs (AMD EPYC).", "r²SCAN single point, 5 runs (8 atoms): from 9 s (48 k-points, spin-polarised) to 16 s (540 k-points) on 4 vCPUs, summing to 64 s.", "r²SCAN relaxation, 2 runs (8 atoms): 7 s (240 k-points, 7 steps) and 11 s (540 k-points, 6 steps) on 16 vCPUs (AMD EPYC).", "r²SCAN single point with band energies (8 atoms, 240 k-points, bands at 244 k-points): 16 s on 16 vCPUs (Intel Xeon).", "Together these used 14 vCPU-minutes."]}}